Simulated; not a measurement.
{"title": "Dissociative adsorption, on bare Cu(111): Mo(CO)₆ dissociates at its bond to CO", "sort": "dissociative adsorption", "process": "Steps of this sort occur in chemical vapour and atomic layer deposition. These molecules and this surface are one of many combinations that were calculated for comparison, and need not be a working process.", "equation": "Mo(CO)₆ → Mo(CO)₅* + CO*", "notation": "A star marks what is bound to the surface. CO is carbonyl.", "surface": "bare Cu(111)", "molecules": ["Mo(CO)₆, hexacarbonylmolybdenum"], "series": [{"series": "on several surfaces: Mo(CO)₆ dissociates at its bond to CO", "what_changes": "the surface", "here": "bare Cu(111)"}, {"series": "on bare Cu(111): M(CO)₆ dissociates at its bond to CO", "what_changes": "the central atom M", "here": "Mo"}, {"series": "on bare Cu(111): MoL₆ dissociates at its bond to L", "what_changes": "the ligand L", "here": "CO"}], "method": {"slab": "The slab was cut from the bulk crystal, with 4 atomic layers. The lowest 2 are held at the bulk's places. The cell has r²SCAN+rVV10's own lattice constants. For this record DFT relaxed all but the 32 held atoms of the slab's 64 (Cu₆₄), in a periodic cell of 10.07 by 10.07 Å at 120° (0.88 nm²) that is 25 Å high.", "dft": "Plane-wave PAW DFT in our DFT code, with a cutoff of 540 eV (around which the plane waves fade out), a 4×4 mesh of k-points shifted from Γ by 0.5 and 0.5 of a step, Gaussian smearing of 0.2 eV and a dipole correction. Each gas is one molecule in a box, at the same cutoff. Structures were converged on r²SCAN+rVV10's own forces, to 0.03 eV/Å unless a doubt says otherwise, by our optimiser, in which a learned potential only chooses the next point. Each energy is then a single point with a search for lower electronic states, magnetic ones included. The values in rev-vdW-DF2 and RPBE are such single points on r²SCAN+rVV10's structures, and not those methods' own minima or saddles. RPBE has no dispersion term, so can put a state that dispersion binds, as it does a large adsorbed molecule, far too high.", "search": "Paths were searched with the potential PET-MAD (PET-MAD-S 1.6, learned from r²SCAN without spin), with D3(BJ) added. From 6 choices of reacting atoms it relaxed 199 poses with the bonds half made, tried to climb from 21 of them to saddles, and drove the bonds from 20 other starts, and found 34 paths, repeats included. The choices were of these sorts: over one Cu atom; with the molecule's Mo brought to a Cu atom bonded to nine Cu, and its C to a Cu atom bonded to nine Cu; with only the ligand brought to a Cu atom bonded to nine Cu. A second learned potential made 137 further searches for saddles and relaxed 200 poses of the adsorbed gas. 2 of the lowest paths were then tried in DFT. The record gives one that runs downhill from the gas if there is one, and otherwise the lowest, preferring those without side reactions. A lower path, or another reaction altogether, may exist. Any barrier between the gas and the path's start wasn't searched for in DFT.", "zero_point_terms": "They are harmonic, from the vibrations of 15 atoms at and around the reacting bonds, with all the others held. Each is for r²SCAN+rVV10's own states, and needn't suit a method whose value is between others.", "warnings": "The optimiser's points go through the program's interface for dynamics, which can warn of a trajectory's energy whenever the search jumps to an unrelated structure. A real change of electronic state at a given structure shows against its single point, and is then listed as a doubt."}, "known_errors": ["This sort of step missed our check against measurements. Against 10 barriers from the gas to the dissociation of H₂, CH₄ and NH₃ on elemental metals, derived from experiments, r²SCAN+rVV10 was off by 0.34 eV on average (55% of their mean size), and too low in 9. Of 24 differences over 0.3 eV between those cases, r²SCAN+rVV10 had the right sign in 24, and was off by 0.26 eV (35%) on average. Most of the references are for a rigid face, where ours relaxes. That of H₂ on Ru is on the way in from the gas, where ours is a later saddle. No precursor was checked.", "In 97 random steps of this kind, searched with one potential, a second search with twice the tries found a path more than 0.1 eV lower, or one with no barrier, in 16, where barriers averaged 0.9 eV. Three slower ones hadn't ended, and neither search can find a mechanism that wasn't among its routes.", "On our structures, mostly of non-metals, VASP's single points repeated 133 of r²SCAN+rVV10's barriers to 0.008 eV on average (1% of their mean size), and 159 reaction energies to 0.012 eV (1%). A finer k-mesh moved such values by under 0.01 eV on average (under 1%), and by 0.17 eV at most.", "Energies are electronic ones, extrapolated to no smearing, with no zero-point, thermal or entropy terms and no spin–orbit coupling. They hold for this slab and coverage, and the slab's size wasn't varied for this case."], "reacting_bonds": {"site_and_mechanism": "with the molecule's Mo brought to a Cu atom bonded to nine Cu, and its C to a Cu atom bonded to nine Cu", "bonds_to_break": ["Mo65–C68"], "pairs_that_the_search_drew_together": ["Mo65–Cu60", "C68–Cu59"]}, "outcome": "No barrier was found along this path. DFT followed it downhill to the reacted state. It starts 0.66 eV below the reactants apart, with the gas's nearest atom 2.0 Å from one of the surface's. That took a rough scan of the bonds' lengths out of a shallow minimum, which rose by no more than 0.01 eV.", "values": [{"quantity": "barrier from the path's start to its end", "definition": "No saddle was found, in r²SCAN+rVV10. The other methods didn't test that.", "eV": {"r²SCAN+rVV10": 0.0}}, {"quantity": "adsorption energy", "definition": "The energy of the path's start less that of the reactants apart. It's negative where the gas binds, before it reacts. Only places near the reacting sites were searched.", "eV": {"r²SCAN+rVV10": -0.66, "rev-vdW-DF2": -0.03, "RPBE": 1.85}, "agreement": "The slab's 2 methods with dispersion agree on the sign, and span 0.63 eV, or 95% of r²SCAN+rVV10's value. RPBE, without dispersion, has the opposite sign to r²SCAN+rVV10.", "zero_point_term_to_add_eV": {"r²SCAN+rVV10": -0.06}}, {"quantity": "reaction energy", "definition": "The energy of the path's end less that of the reactants apart. It's negative where the step releases energy. The product is the minimum in which this path ends, and may not be the lowest.", "eV": {"r²SCAN+rVV10": -1.77, "rev-vdW-DF2": -1.14, "RPBE": 0.74}, "agreement": "The slab's 2 methods with dispersion agree on the sign, and span 0.63 eV, or 36% of r²SCAN+rVV10's value. RPBE, without dispersion, has the opposite sign to r²SCAN+rVV10.", "zero_point_term_to_add_eV": {"r²SCAN+rVV10": -0.04}}, {"quantity": "reaction energy to the lowest product found", "definition": "The same equation's energy, to the lowest product of a separate search over sites and conformers, which a learned potential proposed and DFT relaxed. No path to that product was calculated. This case's series take this value. Its route or site, before it relaxed: with the molecule's Mo brought to a Cu atom bonded to nine Cu, and its C to a Cu atom bonded to nine Cu. In it C66 is bonded to O67, Cu63, Cu58 and Cu59.", "eV": {"r²SCAN+rVV10": -1.87, "rev-vdW-DF2": -1.23, "RPBE": 0.68}, "agreement": "The slab's 2 methods with dispersion agree on the sign, and span 0.64 eV, or 34% of r²SCAN+rVV10's value. RPBE, without dispersion, has the opposite sign to r²SCAN+rVV10."}], "states": {"about": "All of these are r²SCAN+rVV10's, unless a key names another method. An atom's number is its place in the cell, and a bonded neighbour is any atom within about 1.3 times the sum of the covalent radii, which at a saddle can be a mere contact. Energies count from the surface before the step, with any arriving gas far away. Stiff vibrations are the harmonic ones above 1300 cm⁻¹, of the atoms around the reacting bonds alone. Where a molecule has no bound empty level, its LUMO is a state of its box. A d band's centre is taken from 10 eV below the Fermi level to 5 eV above. The dipole is the whole cell's, and is positive where its positive end is on top.", "in_order": [{"state": "the surface before the step", "is": "a minimum", "bonded_neighbours_Å": {"Cu59": "9 Cu at 2.50 to 2.52", "Cu60": "9 Cu at 2.50 to 2.52"}, "bader_charges_e": {"Cu59": -0.03, "Cu60": -0.03}, "work_function_eV": 4.93, "d_band_centres_from_the_fermi_level_eV": {"Cu59": -2.64, "Cu60": -2.64}, "dipole_e_Å": 0.0}, {"state": "the arriving gas", "is": "a molecule of MoC₆O₆", "lengths_Å": {"Mo65–C68": 2.05}, "stiff_vibrations_per_cm": [2042, 2042, 2043, 2068, 2069, 2165], "bonded_neighbours_Å": {"Mo65": "C74 2.05, C66 2.05, C72 2.05, C70 2.05, C68 2.05, C76 2.05", "C68": "O69 1.14, Mo65 2.05"}, "bader_charges_e": {"Mo65": 1.45, "C68": 0.93}, "homo_lumo_gap_eV": {"r²SCAN+rVV10": 3.91}}, {"state": "the path's start", "is": "a minimum", "energy_eV": -0.66, "lengths_Å": {"Mo65–C68": 2.2, "Mo65–Cu60": 2.84, "C68–Cu59": 2.0}, "stiff_vibrations_per_cm": [1830, 1836, 1844, 2039, 2040, 2107], "bonded_neighbours_Å": {"Cu59": "C68 2.00, 9 Cu at 2.52 to 2.58, Mo65 2.84", "Cu60": "C66 1.96, 9 Cu at 2.52 to 2.58, Mo65 2.84", "Mo65": "C76 2.00, C70 2.00, C74 2.01, C68 2.20, C72 2.24, C66 2.25, Cu59 2.84, Cu64 2.84, Cu60 2.84", "C68": "O69 1.17, Cu59 2.00, Mo65 2.20"}, "bader_charges_e": {"Cu59": 0.05, "Cu60": 0.06, "Mo65": 1.33, "C68": 0.78, "sum over the atoms from the gas": -0.49}, "work_function_eV": 4.94, "dipole_e_Å": 0.0, "other_bonds_since_the_reactants": "Cu59–Mo65, Cu60–C66, Cu64–Mo65 and Cu64–C72 formed"}, {"state": "the path's end", "is": "a minimum", "energy_eV": -1.77, "lengths_Å": {"Mo65–C68": 4.44, "Mo65–Cu60": 2.77, "C68–Cu59": 3.3}, "stiff_vibrations_per_cm": [1861, 1937, 1947, 2013, 2028, 2089], "bonded_neighbours_Å": {"Cu59": "9 Cu at 2.50 to 2.55, Mo65 2.75", "Cu60": "9 Cu at 2.51 to 2.56, Mo65 2.77", "Mo65": "C74 1.99, C72 2.05, C66 2.05, C76 2.06, C70 2.06, Cu59 2.75, Cu60 2.77, Cu64 2.77", "C68": "O69 1.17, Cu53 1.99, Cu58 2.05, Cu54 2.05"}, "bader_charges_e": {"Cu59": -0.07, "Cu60": -0.01, "Mo65": 1.32, "C68": 0.74, "sum over the atoms from the gas": -0.57}, "work_function_eV": 5.27, "dipole_e_Å": -0.16, "other_bonds_since_the_reactants": "Cu53–C68, Cu54–C68, Cu58–C68, Cu59–Mo65 and Cu64–Mo65 formed"}]}, "structures": {"about": "Positions in Å of the reacting groups and the atoms that hold them, with the vacuum along +z. The slab is periodic in its plane, so two bonded atoms may be printed a cell apart. The minima and saddles are r²SCAN+rVV10's.", "the path's start": "Cu53 7.54 -2.90 12.09; Cu54 6.26 -0.74 12.10; Cu58 8.83 -0.74 12.09; Cu59 7.54 1.42 12.27; Cu60 6.25 3.66 12.26; Cu64 8.83 3.66 12.26; Mo65 7.55 2.92 14.69; C66 5.67 4.02 14.11; O67 4.80 4.55 14.66; C68 7.44 0.79 14.16; O69 7.36 -0.26 14.66; C70 6.17 2.22 15.96; O71 5.41 1.83 16.72; C72 9.48 3.88 14.10; O73 10.41 4.33 14.64; C74 7.61 4.55 15.86; O75 7.64 5.44 16.58; C76 8.88 2.11 15.94; O77 9.62 1.66 16.69", "the path's end": "Cu53 7.54 -2.93 12.17; Cu54 6.28 -0.74 12.18; Cu58 8.81 -0.74 12.18; Cu59 7.54 1.44 12.14; Cu60 6.27 3.65 12.22; Cu64 8.81 3.65 12.22; Mo65 7.54 2.81 14.53; C66 6.07 4.24 14.60; O67 5.28 5.03 14.90; C68 7.55 -1.53 13.58; O69 7.55 -1.49 14.75; C70 6.08 1.40 14.91; O71 5.29 0.67 15.30; C72 9.00 4.24 14.61; O73 9.79 5.03 14.91; C74 7.53 3.07 16.50; O75 7.53 3.24 17.63; C76 8.99 1.40 14.91; O77 9.78 0.67 15.30"}, "run_times": ["search for the step's paths with the learned potential PET-MAD and D3(BJ) (77 atoms): 2,157 s on 16 vCPUs (Intel Xeon).", "first guesses at the step's saddles with the learned potential PET-MAD and D3(BJ) (77 atoms): 163 s on 16 vCPUs (Intel Xeon).", "searches for saddles and their ends with a learned potential, and not DFT, 3 runs (77 atoms): 22 to 370 s each on one shared H100.", "turning groups about their bonds, with no energies: 2 s on 4 vCPUs (Intel Xeon).", "relaxations with a learned potential, and not DFT, 2 runs (77 atoms): 32 to 69 s each on one shared H100.", "checks of the proposed structures with the learned potential PET-MAD and D3(BJ), 2 runs (77 atoms): 41 to 174 s each on 8 vCPUs (AMD EPYC, Intel Xeon).", "r²SCAN+rVV10 relaxation in our DFT code, with the learned potential PET-MAD choosing the steps, 8 runs (64 to 77 atoms): 107 to 1,607 s each on 16 vCPUs (AMD EPYC, Intel Xeon).", "r²SCAN+rVV10 single point in our DFT code, with a search for lower electronic states, 10 runs (64 to 77 atoms): 825 to 2,989 s each on 16 vCPUs (AMD EPYC, Intel Xeon).", "r²SCAN+rVV10 relaxation of a molecule in our DFT code, with the learned potential PET-MAD choosing the steps (13 atoms): 100 s on 8 vCPUs (AMD EPYC).", "r²SCAN+rVV10 single point of a molecule in our DFT code, with a search for lower electronic states (13 atoms): 61 s on 8 vCPUs (AMD EPYC).", "r²SCAN+rVV10 search for saddles and their ends in our DFT code, with the learned potential PET-MAD choosing the steps (77 atoms): 28,783 s on 16 vCPUs (AMD EPYC).", "search for the lowest product with the learned potential PET-MAD and D3(BJ) (77 atoms): 388 s on 16 vCPUs (AMD EPYC).", "rev-vdW-DF2 single point in our DFT code, with a search for lower electronic states, 2 runs (64 to 77 atoms): 378 to 963 s each on 16 vCPUs (AMD EPYC).", "RPBE single point in our DFT code, with a search for lower electronic states, 2 runs (64 to 77 atoms): 287 to 552 s each on 16 vCPUs (AMD EPYC, Intel Xeon).", "rev-vdW-DF2 single point of a molecule in our DFT code, with a search for lower electronic states (13 atoms): 41 s on 8 vCPUs (AMD EPYC).", "RPBE single point of a molecule in our DFT code, with a search for lower electronic states (13 atoms): 23 s on 8 vCPUs (AMD EPYC).", "a run of our DFT code that needed more memory (77 atoms): 677 s on 16 vCPUs (AMD EPYC).", "rev-vdW-DF2 single points on 2 structures in our DFT code, with a search for lower electronic states (77 atoms): 518 s on 32 vCPUs (AMD EPYC).", "RPBE single points on 2 structures in our DFT code, with a search for lower electronic states (77 atoms): 979 s on 16 vCPUs (AMD EPYC).", "r²SCAN+rVV10 force constants by finite differences in our DFT code, 3 runs (64 to 77 atoms): 486 to 7,029 s each on 16 vCPUs (AMD EPYC).", "r²SCAN+rVV10 force constants by finite differences in our DFT code (13 atoms): 613 s on 8 vCPUs (AMD EPYC)."]}